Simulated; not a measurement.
{"formula": "Cs", "space_group": "Fm-3m", "property": "relaxed structure and ground state", "method": {"name": "r²SCAN+rVV10", "program": "dft", "in_general": "The crystal is relaxed with density functional theory in a plane-wave PAW code, using r²SCAN+rVV10, with spin. That is r²SCAN, a meta-GGA functional, with the nonlocal rVV10 term for dispersion forces. DFT starts from a learned potential's guess (PET-MAD or PET-OMat) where that lies near the starting structure, and from the starting structure too where the guess goes far. A few collinear magnetic orders are tried wherever a moment survives, and the relaxation keeps the starting symmetry unless such an order lowers it. All this is at 0 K, for perfectly ordered crystals, without zero-point energy, spin–orbit coupling or a Hubbard U."}, "structure": {"cell": {"a": 7.795}, "sites": [["Cs", "4a", 0, 0, 0]], "relaxed_in": "r²SCAN+rVV10", "starting_structure": "a calculated one from the Materials Project", "before_relaxation": {"space_group": "Fm-3m", "cell": {"a": 7.897}, "sites": [["Cs", "4a", 0, 0, 0]]}}, "values": {"volume_Å3_per_atom": 118.42, "density_g_per_cm3": 1.86, "formation_energy_eV_per_atom": 0.002, "cohesive_energy_eV_per_atom": 0.78, "band_gap_eV": 0.0, "magnetic_order": "none"}, "notes_on_the_results": {"notes": ["Relaxed Cs: space group Fm-3m, 1 atom in the primitive cell, 118.42 Å³ per atom, 1.86 g/cm³", "Neighbours: Cs has 12 Cs at 5.51 Å [cuboctahedron].", "Formation energy: 0.002 eV per atom, from bcc Cs (space group Im-3m).", "Magnetism: no moments survive from a start with parallel spins.", "Band gap (r²SCAN+rVV10): none, so it is a metal. The density of states at the Fermi level, averaged over about 0.1 eV, is 1.19 per eV per atom."]}, "run_times": {"this_calculation": ["r²SCAN+rVV10 single point (1 atom, 5×5×5 k-mesh, spin-polarised): 5 s on 4 vCPUs (AMD EPYC).", "r²SCAN+rVV10 relaxation, 2 runs (1 atom, 5 steps): 16 s (9×9×9 k-mesh) and 16 s (12×12×12 k-mesh) on 4 vCPUs (AMD EPYC).", "r²SCAN+rVV10 single point with band energies (1 atom, 7×7×7 k-mesh, bands at 72 k-points): 3 s on 4 vCPUs (AMD EPYC).", "Together these used 2.7 vCPU-minutes."]}}